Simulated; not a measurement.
{"formula": "Tl4BiPa3O12", "space_group": "Im-3m", "property": "spin–orbit splittings at the band edges", "method": {"name": "r²SCAN with spin–orbit coupling", "program": "dft", "known_error": "In our tests on 11 semiconductors with no atom heavier than tellurium, r²SCAN's split-off energies were typically 5% under the measured ones (in Carrier and Wei, arXiv:cond-mat/0403409), while its gaps are usually too narrow, and its spin splittings have had only one test against measurement (Sakano et al., arXiv:1205.3005)."}, "notes": ["The bands, and so the gap, were made self-consistent with spin–orbit coupling, with no atom moved.", "The crystal has an inversion, which with time reversal keeps every level twofold, so no band's spins are split.", "The remaining notes are on the crystal's structure and ground state.", "Few compounds of Pa have been made, so a missing competing phase is likelier than usual.", "Where empty 5f levels set the gap, that in r²SCAN can be far narrower than a hybrid functional's, and we haven't tested it against measurement."], "values": {"r²SCAN_gap_without_the_coupling_eV": 1.19, "r²SCAN_gap_with_the_coupling_eV": 1.16, "valence_top_at": "H", "conduction_bottom_at": "H", "valence_split_off_energy_eV": 0.032, "valence_spin_splitting_meV": 0, "valence_spin_splitting_coefficient_α_eV_Å": 0, "conduction_spin_splitting_meV": 0, "conduction_spin_splitting_coefficient_α_eV_Å": 0}, "structure": {"cell": {"a": 8.676}, "sites": [["Tl", "8c", 0.25, 0.25, 0.25], ["Bi", "2a", 0, 0, 0], ["Pa", "6b", 0, 0.5, 0.5], ["O", "12d", 0.25, 0, 0.5], ["O", "12e", 0.2466, 0, 0]], "relaxed_in": "r²SCAN", "starting_structure": "a calculated one from the Alexandria database"}, "ground_state": {"method": "r²SCAN", "program": "dft", "energy_above_hull_meV_per_atom": 53, "magnetic_order": "none"}, "notes_on_the_results": {"notes": ["Without the coupling, the valence edge at H is a threefold level. With it, the edge there is twofold, counting spins, and a fourfold level lies 32 meV lower, which is the split-off energy. The coupling has the reverse of its sign in p orbitals, so papers often give this energy a minus sign.", "Without the coupling, the conduction edge isn't a threefold level that lies clear of the other bands, so it gets no split-off energy."]}, "run_times": {"this_property": ["r²SCAN+SOC single point with band energies (20 atoms, 3×3×3 k-mesh, with a search for the band edges over many further k-points): 14 s on 16 vCPUs (Intel Xeon)."]}}